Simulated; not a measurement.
{"formula": "Ca5AgCl12", "space_group": "C2/m", "property": "effective masses", "method": {"name": "r²SCAN+rVV10 without spin–orbit coupling or phonons, as the bare bands' conductivity masses, averaged over each edge's carriers at 300 K", "program": "The DFT code and BoltzTraP2 26.3.1"}, "notes": ["The layers lie in the ab plane.", "A carrier's mass is the harmonic mean over directions.", "The distance to the next band is the least at one k-point, among the states within 0.1 eV of the edge.", "A density-of-states mass is that of one band with both spins which would hold as many carriers.", "The moments are held in their order, which a real crystal may have lost at 300 K. Another order, even of nearly the same energy, can halve or double a heavy mass.", "Values are capped at 50 mₑ. A heavier mass is only rough, and the interpolation's noise can make it far too light.", "The calculated cell is nearly 3 copies of a smaller one. That folds the bands, so the next band can be the same one, brought from another wavevector.", "The remaining notes are on the crystal's structure and ground state.", "Without a U, the gap in r²SCAN+rVV10 of a compound with moments on an open d shell can be several times too narrow.", "r²SCAN+rVV10 can choose the wrong magnetic order, or give one to a crystal that really has none."], "caution": "Some of these results are doubtful; see the notes after them.", "structure": {"cell": {"a": 7.076, "b": 11.958, "c": 11.75, "beta": 103.52}, "sites": [["Ag", "2a", 0, 0, 0], ["Ca", "2d", 0, 0.5, 0.5], ["Ca", "4g", 0, 0.3376, 0], ["Ca", "4h", 0, 0.166, 0.5], ["Cl", "4i", 0.1227, 0, 0.3767], ["Cl", "4i", 0.2992, 0, 0.8683], ["Cl", "8j", 0.1985, 0.1541, 0.1165], ["Cl", "8j", 0.1195, 0.3321, 0.3751]], "relaxed_in": "r²SCAN+rVV10", "starting_structure": "a calculated one from the Alexandria database"}, "values": {"electron_mass_mₑ": "over 50", "electron_masses_by_direction_mₑ": {"along b": "over 50", "normal to the bc plane": "over 50", "along c": "over 50"}, "electron_mass_within_layers_mₑ": "over 50", "electron_density_of_states_mass_mₑ": 14, "effective_density_of_conduction_states_at_300_K_per_cm3": 1.3e+21, "distance_to_the_next_conduction_band_of_its_spin_eV": 4.55, "distance_to_the_conduction_bottom_of_the_other_spin_eV": 4.56, "hole_mass_mₑ": "over 50", "hole_masses_by_direction_mₑ": {"at 15° from a": 27, "at 15° from the normal to the ab plane": "over 50", "along b": "over 50"}, "hole_mass_within_layers_mₑ": 49, "hole_density_of_states_mass_mₑ": 12, "effective_density_of_valence_states_at_300_K_per_cm3": 1e+21, "distance_to_the_next_valence_band_of_its_spin_eV": 0.49, "distance_to_the_valence_top_of_the_other_spin_eV": 0.12}, "ground_state": {"method": "r²SCAN+rVV10", "program": "dft", "energy_above_hull_meV_per_atom": 47, "magnetic_order": "ferromagnetic", "kind_of_order_is_decided_in_this_method": false}, "notes_on_the_results": {"notes": ["Electrons: 58 mₑ along b, 100 normal to the bc plane and 400 along c, with a harmonic mean of 100. Within the layers the mass runs from 58 mₑ along b to 100 along a, with a harmonic mean of 75. Their density-of-states mass, that of one band with both spins which would hold as many carriers as all their valleys do, is 14.0 mₑ. At the edge's own wavevector, the next band of its spin lies 4.59 eV higher. Among the states within 0.1 eV of the edge, that vertical distance falls to about 4.55 eV. The other spin's edge lies about 4.56 eV higher.", "Holes: 27.0 mₑ at 15° from a, 130 at 15° from the normal to the ab plane and 170 along b, with a harmonic mean of 59. Within the layers the mass runs from 28.5 mₑ along a to 170 along b, with a harmonic mean of 48.6, or 36.3 with the heavier counted as 50. Their density-of-states mass, that of one band with both spins which would hold as many carriers as all their valleys do, is 11.9 mₑ. At the edge's own wavevector, the next band of its spin lies 0.81 eV lower. Among the states within 0.1 eV of the edge, that vertical distance falls to about 0.49 eV. The other spin's edge lies about 0.12 eV lower.", "The gap of these bands, 0.62 eV, is well under HSE06's, 1.57, so their edges may be other states than the real ones, or have other shapes.", "The remaining notes are on the crystal's structure and ground state.", "The magnetic order is undecided, since the lowest states are too close to rank with confidence."], "on_the_method": {"known_error": "We have no test on magnets or on bands as narrow as its electrons' and holes', whose masses depend strongly on the functional, and whose real carriers often hop as small polarons."}}, "run_times": {"this_property": ["r²SCAN+rVV10 single point with band energies, 5 runs (18 atoms, 96 k-points, spin-polarised): from 27 s (bands at 62 k-points) to 90 s (bands at 320 k-points) on 16 vCPUs, summing to 4.7 min.", "BoltzTraP2, band interpolation and Boltzmann transport (18 atoms, 5 bands, 64 irreducible k-points): 3 s on 4 vCPUs (Intel Xeon).", "Together these used 75 vCPU-minutes."]}}